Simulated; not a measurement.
{"film": "amorphous Ga–Zn oxide (Ga:Zn = 1:1)", "defect": "an oxygen vacancy", "method": "Plane-wave PAW DFT in VASP 6.6.1, with the potentials In_d, Ga_d_GW, Zn, O and H, at 450 eV, in a periodic amorphous cell of about 72 metal atoms, made self-consistent at the one k-point (¼, ¼, ¼). Each run begins with a rough one in PBEsol, which in a charged cell gives a BRMIX warning, as it starts from neutral atoms. Every run is a single point at a structure that r²SCAN relaxed in our DFT code, in a cell that a learned potential had quenched. A defect's structure is a minimum from a search about one site. It needn't be the lowest there, nor its charge the stable one. The cell has one defect for about 100 O, and a uniform background cancels any charge. Its O are matched to the perfect film's by the least movement, which also names any vacant site, and a distance from the defect is from the nearest of that site and its H. r²SCAN and LAK are meta-GGAs, and HSE06 is a screened hybrid. A shift is a core electron's binding energy, as XPS sees it, less its element's mean in the perfect cell. An initial-state shift has no hole, and is that of the depth of r²SCAN's 1s level, for the metals too. A shift with the hole comes from the cost in total energy of taking an electron from one atom's O 1s, In 3d, Ga 2p or Zn 2p shell and out of the cell, while the valence electrons relax, without spin, and the atoms and the other core electrons are held. That cost less the 1s level's depth is set against its mean over eight O, or two atoms of that metal, drawn at random from the perfect cell, and the difference is added to the initial-state shift. A defect's cell is aligned with the perfect one on the levels of the half of the atoms that lie furthest from the defect. The atoms described are any hydroxyl's O, the nearest metal to any H on metal and, where electrons are trapped, the nearby metal or pair of metals whose spheres gain most s electrons in r²SCAN. Beside an H, those must also match the metals that hold the electrons in our DFT code. If that leaves no O or no metal, the most changed one is added, which is that within 4 Å whose 1s level the defect moves most, up or down. In, Ga and Zn count as bonded to O within 2.65, 2.35 and 2.5 Å, and to H within 2.45, 2.2 and 2.25, and H to O within 1.3.", "film's_making": "The film is modelled by 8 cubic, periodic and stoichiometric cells of 162 atoms, with no surface and no hydrogen of their own. A learned potential cooled each from a melt, at 10 K/ps from 1,900 to 700 K, at no pressure. r²SCAN relaxed the cells to zero pressure, though a cube keeps a shear stress of about 1 GPa, and aged them: it put a vacancy (neutral, and +2) or a proton at each O, or a hydride beside each metal atom, relaxed, undid that and relaxed again, and kept any form that was over 0.04 eV lower with no O–O or metal–metal bond. A wider search can still find lower ones. A sputtered or ALD film isn't made so, and its structure may differ.", "known_errors": "An initial-state shift can have the wrong sign beside a defect: in our first 450 or so defects, r²SCAN's hole added 0.4 to 1.0 eV at a hydroxyl, and took 0.3 to 1.0 eV from a metal with trapped electrons, 0.2 ± 0.1 from a hydride's metal and 0.1 ± 0.2 from an O beside a vacancy. Beside a charged defect that was alone, with no free carriers, the shifts would be roughly 0.2 eV higher for each positive charge and lower for each negative one, which can be 100% of them, and that isn't added. The few drawn atoms leave the zero of the shifts with a hole unsure by about 0.04 eV, or 8% of a shift of 0.5 eV. In five defects' cells, a cutoff of 600 eV or four k-points moved r²SCAN's shifts by at most 0.01 eV, or 2% of their mean size. Between gases, such shifts were within about 5% of those of PySCF with all electrons, though each metal had only two or three gases. No larger cell was tried, and no second code has repeated a film.", "lab_check": "Against hydroxyls' measured O 1s shifts in eight crystalline hydroxides and oxyhydroxides, r²SCAN's were 14% (0.16 eV) off on average, mostly too small, which passes our bar of 25%. LAK's and HSE06's were 12% off. In amorphous InGaZnO₄, ZnGa₂O₄ and ZnAl₂O₄, seven separations of O 1s from a metal's line, less the same in that metal's own oxide, were 92% (0.23 eV) off in r²SCAN, which misses that bar, though the sources themselves scatter by 0.1 to 0.3 eV. The shifts of metal–metal bonds in GaSe and InSe had the right sign and were 33% too small, but are too few for a test. No shift at a vacancy or a hydride was checked.", "series": "XPS shifts: oxygen vacancies in amorphous Ga–Zn oxide (Ga:Zn = 1:1)", "cell": {"name": "cell 5, site 79", "atoms_with_no_defect": "Ga36 Zn36 O90", "side_Å": 12.7, "film's_density_g/cm³": 5.17}, "charge": "0", "metals_about_the_vacant_site_in_the_perfect_film": "Ga3", "atoms_within_4_Å_of_the_defect_or_described_below,_by_their_numbers_in_this_cell,_xyz_in_Å": "the vacant site: 0.00 0.00 0.00; Ga 15: 0.48 -0.88 -1.23; Ga 32: -1.67 0.04 0.01; Ga 10: 1.20 2.06 0.28; O 93: 0.95 1.09 2.17; O 125: 0.67 2.11 -1.48; O 159: 2.34 -0.35 -1.25; O 144: -2.30 0.93 1.55; O 140: -2.31 1.21 -1.34; Zn 61: -0.82 1.41 -2.54; O 124: 0.01 -0.41 -3.03; O 81: 0.55 -2.73 -1.48; O 85: -3.15 -1.15 -0.43; Zn 64: 0.41 -0.48 3.35; O 115: 0.07 3.29 1.04; O 83: -2.35 -1.89 2.00; Zn 41: 3.58 -0.83 0.28; O 129: 2.98 2.08 0.61; Ga 33: 0.06 2.70 2.79; O 113: 2.92 -2.55 0.76", "atoms": [{"line": "O 1s of atom 93", "is": "the most changed O within 4 Å", "neighbours_(and_how_many_O_each_metal_has)": "Ga at 1.94 Å (4 O), Zn at 2.01 Å (4 O), Zn at 2.04 Å (4 O), Ga at 2.14 Å (4 O)", "from_the_defect_Å": 2.61, "in_the_perfect_film": "Ga at 1.88 Å (4 O), Zn at 1.94 Å (4 O), Zn at 1.95 Å (4 O), Ga at 2.32 Å (5 O)", "moved_from_there_Å": 0.29, "initial-state_shift_in_r²SCAN_eV": 0.77, "of_which_the_change_from_the_perfect_film_eV": 0.61, "shift_with_the_hole_eV": {"r²SCAN": 0.43, "LAK": 0.43, "HSE06": 0.45}}, {"line": "Ga 2p of atom 32", "is": "a metal with a share of the trapped electrons", "neighbours": "O at 1.89, 1.89 and 1.95 Å; nearest metal Ga at 2.64 Å", "from_the_defect_Å": 1.67, "in_the_perfect_film": "O at 1.82, 1.85, 1.88 and 1.90 Å; nearest metal Ga at 2.93 Å", "moved_from_there_Å": 0.28, "s_electrons_gained_in_r²SCAN": 0.08, "initial-state_shift_in_r²SCAN_eV": 0.28, "of_which_the_change_from_the_perfect_film_eV": 0.05, "shift_with_the_hole_eV": {"r²SCAN": -0.25, "LAK": -0.22, "HSE06": -0.26}}, {"line": "Ga 2p of atom 15", "is": "a metal with a share of the trapped electrons", "neighbours": "O at 1.87, 1.92 and 1.93 Å; nearest metal Ga at 2.64 Å", "from_the_defect_Å": 1.58, "in_the_perfect_film": "O at 1.82, 1.84, 1.86 and 1.88 Å; nearest metal Zn at 3.00 Å", "moved_from_there_Å": 0.37, "s_electrons_gained_in_r²SCAN": 0.08, "initial-state_shift_in_r²SCAN_eV": 0.31, "of_which_the_change_from_the_perfect_film_eV": 0.13, "shift_with_the_hole_eV": {"r²SCAN": -0.21, "LAK": -0.19, "HSE06": -0.22}}], "other_atoms_within_4_Å": {"columns": "the atom (and its neighbours), its distance from the defect in Å, its initial-state shift in r²SCAN, and the change in that from the perfect film, in eV", "rows": ["Ga 10 (4 O, was 5 O) 2.40 0.63 0.48", "O 125 (Ga2Zn) 2.67 0.30 0.45", "O 159 (Ga2Zn) 2.67 0.24 0.05", "O 144 (Ga2Zn) 2.92 -0.01 -0.10", "O 140 (Ga2Zn2, was GaZn2) 2.93 -0.33 -0.02", "Zn 61 (4 O) 3.02 0.02 0.13", "O 124 (GaZn3) 3.05 0.26 -0.20", "O 81 (GaZn2) 3.15 0.01 -0.13", "O 85 (Ga3) 3.38 0.10 -0.28", "Zn 64 (4 O) 3.41 0.30 0.27", "O 115 (Ga2Zn) 3.45 -0.03 0.05", "O 83 (Ga2Zn) 3.62 -0.49 0.04", "Zn 41 (4 O) 3.68 -0.02 0.13", "O 129 (GaZn2) 3.68 0.03 0.09", "Ga 33 (4 O) 3.88 0.36 0.20", "O 113 (GaZn2) 3.95 -0.27 0.05"]}, "initial-state_shifts_in_r²SCAN_of_the_cell's_89_O": {"mean_change_from_the_perfect_film_of_the_12_within_4_Å_eV": 0.05, "greatest_eV": {"here": 1.31, "at_the_same_sites_in_the_perfect_film": 1.25}, "number_over_+0.8_eV": {"here": 1, "at_the_same_sites_in_the_perfect_film": 1}}, "mean_seconds_for_one_hole_on_16_vCPUs,_with_the_last_two_starting_from_r²SCAN's_orbitals": {"the start in PBEsol": 269, "r²SCAN": 311, "LAK": 377, "HSE06": 2764}, "run_times": ["r²SCAN ground state, with core levels and field gradients, in VASP, 2 runs (161 to 162 atoms): 520 to 818 s each on 16 vCPUs (AMD EPYC, Intel Xeon).", "single points with a core hole in r²SCAN, then LAK, then HSE06, in VASP, 3 runs (161 atoms): 2,549 to 4,501 s each on 16 vCPUs (AMD EPYC, Intel Xeon).", "LAK ground state, with core levels and field gradients, in VASP (161 atoms): 654 s on 16 vCPUs (Intel Xeon).", "HSE06 ground state, with core levels and field gradients, in VASP (161 atoms): 2,881 s on 16 vCPUs (AMD EPYC)."]}